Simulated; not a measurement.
{"formula": "PtIn4", "space_group": "P4/mmm", "property": "Bader charges", "method": {"name": "r²SCAN, with Bader's analysis of the density", "program": "our DFT code", "known_error": "In our tests on over 100 crystals, our DFT code's and VASP's mean charges of an element differed by 0.01 e in the median, and by about 0.3 e at most, in perchlorates, where our DFT code's match a calculation with all the electrons."}, "notes": ["A Bader charge is not an oxidation state: in a salt it's usually smaller, and in an alloy it also counts how the atoms share the space.", "Our own script averages the atoms' charges, and gives any maximum of the density on a bond between two like atoms of a non-metal or metalloid to those atoms.", "Electrons between the atoms, as in an electride, count as an atom's unless the density has a maximum there.", "The values leave out spin–orbit coupling."], "caution": "The crystal's structure or ground state is in some doubt; see the notes after the results.", "structure": {"cell": {"a": 4.527, "c": 6.056}, "sites": [["Pt", "1a", 0, 0, 0], ["In", "4i", 0, 0.5, 0.2618]], "relaxed_in": "r²SCAN", "starting_structure": "a calculated one, made by putting other elements into a structure from the Materials Project or the Crystallography Open Database and relaxing it with the learned potential PET-OMat"}, "values": {"mean_charges_e": {"Pt": -1.31, "In": 0.33}, "mean_basin_volumes_Å3": {"Pt": 25.2, "In": 24.7}}, "ground_state": {"method": "r²SCAN", "program": "our DFT code", "energy_above_hull_meV_per_atom": 44, "magnetic_order": "none"}, "notes_on_the_results": {"notes": ["The remaining notes are on the crystal's structure and ground state.", "The crystal's relaxation began in space group P4/nbm with 10 atoms in the primitive cell, and ended within 0.03 Å of the higher symmetry of space group P4/mmm.", "The crystal lies 44 meV per atom above another structure of this formula, one from our own calculations in space group R-3m."]}, "run_times": {"this_property": ["Our DFT code, r²SCAN single point with Bader charges (5 atoms, 720 k-points): 14 s on 4 vCPUs (AMD EPYC)."]}}